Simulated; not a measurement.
{"formula": "Ca2Mg3In", "space_group": "R-3m", "property": "orbital make-up of the electronic states", "method": {"name": "r²SCAN, with Löwdin's projections of the states", "program": "our DFT code", "known_error": "In our tests on 61 crystals, our DFT code and VASP agreed within 0.05 eV on a centre and 1 point on a share nine times in ten, but another choice of orbitals often changes a share by 10 to 60% of itself, and typically moves a centre by 0.1 eV, or by 0.3 for an early metal's d and 0.7 for a metal's p."}, "notes": ["Our DFT code projects the states on free atoms' orbitals, made orthogonal by Löwdin's method, and our own script averages over energy, so counts and shares are approximate.", "A shell's centre is the mean energy of the middle 80% of its filled states, over all its element's atoms, and its marks are the means around their 10% and 90% points. Its count includes its share of the bonds, so a formally empty shell has one too.", "Energies are from the Fermi level, and states are counted down to −17 eV. A shell may have gaps between its marks, so its centre is a mean and needn't be a level. Weight in a distant band can pull a mark far out, and the centre too.", "Densities of states are of both spins, and are converged to about 5%, except beside narrow peaks and in dips. Those at the Fermi level are averaged over about 0.1 eV, so beside a steep edge they take in its tail.", "The empty d shell of Ca is projected on for the shares, and not for the counts.", "The d shell of Ca is wide enough to take in part of the neighbours' states, so its weight at the Fermi level can be too high.", "These states are calculated without spin–orbit coupling, which would split In 5p."], "caution": "Some of these results are doubtful; see the notes after them.", "values": {"filled_shells": {"In 5s": {"electrons_per_atom": 1.7, "centre_eV": -5.5, "lower_mark_eV": -6.8, "upper_mark_eV": -2.0}, "In 5p": {"electrons_per_atom": 3.7, "centre_eV": -2.03, "lower_mark_eV": -4.2, "upper_mark_eV": -0.5}}, "states_at_the_fermi_level_per_eV_per_atom": 0.59, "mean_states_per_eV_per_atom_in_ranges_from_the_fermi_level": {"−1.5 to 0 eV": 0.52, "−0.3 to 0 eV": 0.59, "0 to 0.3 eV": 0.53, "0 to 1.5 eV": 0.6}, "shares_at_the_fermi_level_percent": {"Ca 3d": 42, "In 5p": 15, "In 5s": 1, "the rest": 42}, "states_at_the_fermi_level_per_eV_per_atom_of_its_element": {"Ca 3d": 0.74, "In 5s": 0.05, "In 5p": 0.54}}, "structure": {"cell": {"a": 6.095, "c": 15.219}, "sites": [["Ca", "6c", 0, 0, 0.3736], ["Mg", "9d", 0.5, 0, 0.5], ["In", "3a", 0, 0, 0]], "relaxed_in": "r²SCAN", "starting_structure": "a calculated one from the Alexandria database"}, "ground_state": {"method": "r²SCAN", "program": "our DFT code", "energy_above_hull_meV_per_atom": 18, "magnetic_order": "none"}, "repeats": [{"of": "the analysis of the shells", "report": ["Our own script projected VASP's r²SCAN states of our DFT code's structure on free atoms' orbitals, made orthogonal by Löwdin's method, so counts and shares are approximate.", "Filled states per atom, of the shells that this analysis covers, with their centre, and in brackets their mean energies around the 10% and the 90% mark: In 5s, 1.7 electrons at −5.47 eV (−6.78 to −1.96); In 5p, 3.7 electrons at −2.02 eV (−4.17 to −0.46).", "Energies are from the Fermi level, and states are counted down to −17 eV. A shell may have gaps between its marks, and a little weight in a distant band can pull either one far out."]}, {"of": "the analysis of the Fermi level", "report": ["Our own script projected VASP's r²SCAN states of our DFT code's structure on free atoms' orbitals, made orthogonal by Löwdin's method, so counts and shares are approximate.", "States at the Fermi level, per eV and per atom of each element: Ca 3d 0.729, In 5s 0.049 and In 5p 0.542. So the states there are 42% Ca 3d, 1% In 5s, 16% In 5p and 41% in other orbitals. The d shell of Ca is wide enough to take in part of its neighbours' states, so its share can be too high.", "All the states, of both spins, per eV and atom: 0.580 at the Fermi level. Below it they average 0.588 over 0.3 eV and 0.522 over 1.5 eV, and above it 0.531 and 0.603.", "Within 1.5 eV of the Fermi level, and averaged over about 0.1 eV, that density is highest (0.75) at +1.20 eV. It is lowest (0.35) at the lower end of that range."]}], "notes_on_the_results": {"notes": ["Within 1.5 eV of the Fermi level the density of states, per eV and atom and averaged over about 0.1 eV, is highest (0.75) at +1.20 eV. Within 1.5 eV of the Fermi level it is lowest (0.35) at the lower end of that range.", "The rest of the states lies in shells that aren't named, such as most elements' outer s, or in no orbital, as between the atoms. At the Fermi level it is so large that the named shells are a poor description. Most metals' empty p shells aren't projected on, so their neighbours' counts and shares take in part of that weight.", "The remaining notes are on the crystal's structure and ground state.", "The crystal lies 18 meV per atom above another structure of this formula, one from our own calculations in space group P6_3/mmc."]}, "run_times": {"this_property": ["Our DFT code, r²SCAN single point with density of states, 2 runs (6 atoms, 7×7×7 k-mesh, 13×13×13 k-mesh for the density of states): 10 to 11 s each on 16 vCPUs (AMD EPYC).", "Of these, the runs added for the analysis of the shells (methods run: r²SCAN) used 2.7 vCPU-minutes.", "Of these, the runs added for the analysis of the Fermi level (methods run: r²SCAN) used 2.9 vCPU-minutes.", "A calculation may also rest on runs that weren't added for it."]}}